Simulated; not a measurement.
{"formula": "Tl2AcNp3O12", "space_group": "C2/m", "property": "relaxed structure and formation energy", "method": {"name": "r²SCAN+U (U = 1 eV on Np)", "program": "dft", "known_error": "On 18 oxides and halides of Np and Pu in our tests, each left out of the fit of its elements' energies, it missed measured formation enthalpies by 0.04 eV per atom on average, but, partly against estimated enthalpies, it put some halides 0.05 to 0.27 too low."}, "notes": ["A learned potential took the relaxation's first steps, and DFT finished it. No distortion of lower symmetry was looked for, except any that an order of spins or orbitals brings, so the crystal may be unstable against one.", "The values with spin–orbit coupling rest on a further run, with no atom moved and the spins started along c. All the others leave it out.", "The hull is built from a list of measured and predicted phases of these elements, in the same method. Most of those were relaxed by a learned potential and then loosely by DFT, which in a few left the potential's cell as it was.", "The energies of the metals with a U, and of O₂, F₂ and Cl₂, each have a shift that is fitted to measured formation enthalpies.", "A label such as Np1 counts that element's sites, in the structure's order.", "The formation energy is relative to hcp Tl, fcc Ac, Np's fitted energy and O₂'s fitted energy.", "The moments on neptunium are the spins alone, without the orbital moment, which opposes the spin and is usually as large or larger. The real moments on neptunium, and their order, may be quite different, or they may vanish.", "Actinium and neptunium have no stable isotopes, so this crystal is radioactive.", "The formation energy isn't corrected for spin–orbit coupling.", "In our tests on NpO₂ and PuO₂, the gap in r²SCAN+U was 0.9 to 1.4 eV too narrow (against the measured gaps in McCleskey et al., J. Appl. Phys. 113, 013515, 2013).", "With spin–orbit coupling a gap in r²SCAN+U is usually too narrow, so it needn't be nearer the real one than the gap without.", "r²SCAN+U can choose the wrong magnetic order, or give one to a crystal that really has none.", "With a U, an order of the f orbitals can distort a crystal far more than it really does."], "caution": "Some of these results are doubtful; see the notes after them.", "values": {"formation_energy_eV_per_atom": -2.639, "energy_above_hull_meV_per_atom": 52, "band_gap_eV": 1.4, "gap_is_direct": false, "least_direct_gap_eV": 1.41, "density_g_per_cm3": 8.13, "volume_Å3_per_atom": 17.46, "magnetic_order": "antiferromagnetic", "kind_of_order_is_decided_in_this_method": true, "net_moment_μB_per_formula_unit": 0.0, "band_gap_with_spin_orbit_eV": 0.99, "dimensions_of_bonding": 3, "is_polar": false, "nearest_neighbours_Å": {"Np–O": 1.85, "Tl–O": 2.65, "Ac–O": 2.75}, "neighbours": {"Tl": "3 O (2 at 2.65 and 1 at 2.73 Å) [TlO₃ trigonal pyramid]", "Ac": "12 O at 2.75 to 2.90 Å [AcO₁₂ icosahedron]", "Np1": "6 O (2 at 1.85 and 4 at 2.10 Å, the nearest two 180° apart) [NpO₆ octahedron, uneven bonds, angles 83 to 97°]", "Np2": "6 O (2 at 1.87, 2 at 2.14 and 2 at 2.21 Å, the nearest two 180° apart) [NpO₆ octahedron, uneven bonds, angles 82 to 98°]", "O1 and O4": "1 Np at 1.85 to 1.87 Å, 1 Tl at 2.65 to 2.73 Å and 1 Ac at 2.82 to 2.90 Å", "O2 and O3": "2 Np at 2.10 to 2.21 Å (142 to 143° apart) and 1 Ac at 2.75 to 2.77 Å"}, "shortest_distances_of_other_pairs_Å": {"Ac–Np": 3.6, "Tl–Tl": 3.74}, "lowest_mixture_of_other_formulas": [{"formula": "Np2O5", "space_group": "C2/c", "share_of_atoms": 0.389, "formation_energy_eV_per_atom": -3.232, "structure_is_from": "the Materials Project"}, {"formula": "AcNpO4", "space_group": "C2/c", "share_of_atoms": 0.333, "formation_energy_eV_per_atom": -3.576, "structure_is_from": "our own calculations"}, {"formula": "Tl2O3", "space_group": "Ia-3", "share_of_atoms": 0.278, "formation_energy_eV_per_atom": -0.872, "structure_is_from": "the Materials Project"}], "energy_above_that_mixture_meV_per_atom": 52}, "structure": {"cell": {"a": 11.881, "b": 8.145, "c": 7.225, "beta": 115.99}, "sites": [["Tl", "4i", 0.3938, 0, 0.6293], ["Ac", "2a", 0, 0, 0], ["Np", "2c", 0, 0, 0.5], ["Np", "4e", 0.25, 0.25, 0], ["O", "4i", 0.1385, 0, 0.4452], ["O", "4i", 0.2503, 0, 0.0935], ["O", "8j", 0.0733, 0.1714, 0.7404], ["O", "8j", 0.1473, 0.2866, 0.131]], "relaxed_in": "r²SCAN+U (U = 1 eV on Np)", "before_relaxation": {"source": "a calculated one from the Alexandria database", "space_group": "R-3m", "cell": {"a": 8.204, "c": 16.614}, "sites": [["Tl", "6c", 0, 0, 0.3832], ["Ac", "3a", 0, 0, 0], ["Np", "9d", 0.5, 0, 0.5], ["O", "18h", 0.1158, 0.8842, 0.1399], ["O", "18h", 0.1468, 0.8532, 0.7204]]}}, "notes_on_the_results": {"notes": ["The crystal's relaxation began in space group R-3m with 18 atoms in the primitive cell, and didn't keep that symmetry.", "Through its 3 O, Tl shares corners with 3 Ac and 3 Np. Through its 12 O, Ac shares faces with 6 Np, and corners with 6 Tl. Through its 6 O, each Np shares faces with 2 Ac, and corners with 2 Tl and 4 Np (Np–O–Np 142 to 143°).", "No other structure of this formula was found to lie lower.", "Occupations of the f shells' natural orbitals, out of 1 for each spin, with U = 1 eV on Np: Np1, 0.55, 0.33, 0.31, 0.24, 0.20, 0.16, 0.01 in both spins; Np2, majority 0.99, 0.55, 0.30, 0.25, 0.16, 0.13, 0.08 and minority 0.47, 0.22, 0.20, 0.15, 0.11, 0.08, 0.00. These 5f orbitals are found without spin–orbit coupling, which would mix them, so the real states are combinations of them.", "The electrons with a U may settle in several states, and this is the lowest that a search found in this cell. The orbitals with a U have less symmetry than the starting structure, and the atoms were free to follow.", "The band gap is indirect, from a point near k = (0.42, 0.1, −0.02) to the zone-boundary point k = (1, 0, −0.5). The least direct gap lies at a point near k = (0.43, 0.07, −0.05). Here k is in the reciprocal axes of the conventional cell."]}, "run_times": {"relaxation_and_ground_state": ["The learned potential PET-OMat, first guess at the structure, which DFT may not use (18 atoms): 11 s on 4 vCPUs (AMD EPYC).", "r²SCAN+U single point, 6 runs (18 atoms): from 27 s (36 k-points, light settings) to 2.3 min (36 k-points, spin-polarised) on 4 vCPUs (Intel Xeon), summing to 6.5 min.", "r²SCAN+U single point, 12 runs (spin-polarised): from 23 s (18 atoms, 48 k-points, light settings) to 82 s (36 atoms, 24 k-points, light settings) on 16 vCPUs, summing to 9.7 min.", "r²SCAN+U search for the lowest filling of the orbitals, 3 runs (18 atoms, 9 k-points, spin-polarised, light settings): 31 s to 4.8 min each on 4 vCPUs (Intel Xeon), summing to 8.4 min.", "r²SCAN+U relaxation, 4 runs (18 atoms, spin-polarised): from 1.9 min (5×5×5 k-mesh, 2 steps) to 8.7 min (60 k-points, 15 steps) on 16 vCPUs (Intel Xeon), summing to 20 min.", "r²SCAN+U single point with band energies, 4 runs (18 atoms, spin-polarised): from 35 s (24 k-points, bands at 16 k-points) to 2.6 min (5×5×5 k-mesh, bands at 145 k-points) on 16 vCPUs (Intel Xeon), summing to 6.9 min.", "r²SCAN+U+SOC single point with band energies, 2 runs (18 atoms, 24 k-points): 3.3 min (bands at 16 k-points) and 7.7 min (with a search for the band edges over many further k-points) on 16 vCPUs.", "Together these used 14 vCPU-hours."]}}